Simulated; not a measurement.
{"material": "amorphous Ta₀.₇Mg₀.₃O₂.₀₅ on GaN", "family": "amorphous insulators on GaN and silicon carbide", "design": {"channel": "GaN", "host": "Ta", "guest": "Mg", "share": 0.3, "nitrogen": 0}, "what": "one periodic stack of amorphous Ta₀.₇Mg₀.₃O₂.₀₅ and GaN(0001), with two interfaces", "formula": "Ga120Mg11Ta26H18N120O85", "method": "Quenched from the melt with the learned potential PET-MAD, and partly relaxed in r²SCAN with the channel's inner planes held. The barriers use this stack's line-up, HSE06 edges for the channel, and dielectric-dependent PBE0 edges for the vibrating glass. The channel is two mirrored halves, whose backs are capped with hydrogen and face each other across a gap.", "check_against_measurements": {"summary": "Barriers for holes were compared with 18 photoemission values from three groups, mostly of simple oxides on GaN. A change of insulator within one group's values was 0.63 eV off, against 1.03 eV for predicting no change, but among the metal oxides alone it was hardly better than predicting no change. Barriers for electrons failed the same check (1.6 eV off, no better than no change), and oxynitrides, the interface's own dipole and the other properties are unchecked.", "properties": {"barrier for holes": {"bar": "missed, with an error in a change of 0.63 eV, where 0.5 was allowed and predicting no change gives 1.03", "least_change_taken_as_resolved": "0.65 eV"}}, "failed": {"barrier for electrons": "an error in a change of 1.63 eV, against a bar of 0.50 and 1.60 for predicting no change"}}, "known_limit": "Against 12 measured cases on GaN and SiC, ten of this method's conduction edges were within about 0.8 eV, as often high as low. MgO's was about 3 eV too low, and that of an oxide of Al and Ti 1.5 eV too high. So a change in the barrier for electrons between insulators was no better than predicting none.", "caveats": ["By our own rule, a cell is partly crystallised if its cations' strongest Bragg peak is over half a perfect crystal's. Glassy ones have 0.15 to 0.4 of it, and some lie between.", "The hybrid's gaps of these glasses can miss those of real films by about 2 eV either way. Silica's is 9.9 eV against a measured 8.9 (Afanas'ev and Stesmans, 2000), and MgO's barriers on GaN are 2.3 eV for holes and 0.1 for electrons, against a measured 1.2 and 2.8 (Supardan and colleagues, 2019)."], "against_photoemission": "This very pair wasn't compared. In the check's Ta₂O₅ on GaN, the insulator's conduction edge over the channel's valence edge is 0.78 eV above one group's measured value, and the barrier for holes is 0.44 eV above one group's measured value. This design may miss by another amount.", "quench_ps": 13.8, "partly_crystallised": false, "strongest_bragg_peak_of_the_cations": 0.226, "barriers_ev": {"electrons": 1.375, "holes": 1.439}, "r2scan_gap_at_one_k_point_ev": 2.425, "largest_force_left_ev_angstrom": 0.049, "structure_from_learned_potential": {"lattice_angstrom": [[9.567, 5.524, 0.0], [-9.567, 5.524, 0.0], [0.0, 0.0, 46.282]], "sites_fractional": [["Ga", 0.0011, 0.5009, 0.6068], ["Ga", 0.169, 0.8335, 0.6035], ["Ga", 0.9991, 0.003, 0.6036], ["Ga", 0.1689, 0.336, 0.6083], ["Ga", 0.336, 0.6715, 0.6063], ["Ga", 0.3313, 0.166, 0.6042], ["Ga", 0.4966, 0.4942, 0.6096], ["Ga", 0.6628, 0.8351, 0.6082], ["Ga", 0.5022, 0.0028, 0.6044], ["Ga", 0.6653, 0.3317, 0.6047], ["Ga", 0.8324, 0.6667, 0.6054], ["Ga", 0.8359, 0.1673, 0.6044], ["N", 0.168, 0.6665, 0.5919], ["N", 0.3347, 0.0012, 0.5915], ["N", 0.1647, 0.17, 0.5916], ["N", 0.3356, 0.5029, 0.5936], ["N", 0.5, 0.8348, 0.5917], ["N", 0.4999, 0.3334, 0.5921], ["N", 0.6634, 0.6659, 0.5948], ["N", 0.8291, 0.9969, 0.5921], ["N", 0.6692, 0.1681, 0.591], ["N", 0.8331, 0.501, 0.5925], ["N", 0.999, 0.8332, 0.5916], ["N", 0.0031, 0.3346, 0.5927], ["Ga", 0.1671, 0.666, 0.5499], ["Ga", 0.3339, 0.0004, 0.5495], ["Ga", 0.1664, 0.168, 0.5498], ["Ga", 0.3338, 0.5002, 0.5511], ["Ga", 0.5, 0.8331, 0.55], ["Ga", 0.5003, 0.3343, 0.5501], ["Ga", 0.6653, 0.6663, 0.5513], ["Ga", 0.8318, 0.9989, 0.5499], ["Ga", 0.6671, 0.1669, 0.5494], ["Ga", 0.8338, 0.5002, 0.5502], ["Ga", 0.9995, 0.8329, 0.5496], ["Ga", 0.0013, 0.3338, 0.5504], ["N", 0.0, 0.5, 0.5363], ["N", 0.1667, 0.8333, 0.5363], ["N", 0.0, 0.0, 0.5363], ["N", 0.1667, 0.3333, 0.5363], ["N", 0.3333, 0.6667, 0.5363], ["N", 0.3333, 0.1667, 0.5363], ["N", 0.5, 0.5, 0.5363], ["N", 0.6667, 0.8333, 0.5363], ["N", 0.5, 0.0, 0.5363], ["N", 0.6667, 0.3333, 0.5363], ["N", 0.8333, 0.6667, 0.5363], ["N", 0.8333, 0.1667, 0.5363], ["Ga", 0.0, 0.5, 0.494], ["Ga", 0.1667, 0.8333, 0.494], ["Ga", 0.0, 0.0, 0.494], ["Ga", 0.1667, 0.3333, 0.494], ["Ga", 0.3333, 0.6667, 0.494], ["Ga", 0.3333, 0.1667, 0.494], ["Ga", 0.5, 0.5, 0.494], ["Ga", 0.6667, 0.8333, 0.494], ["Ga", 0.5, 0.0, 0.494], ["Ga", 0.6667, 0.3333, 0.494], ["Ga", 0.8333, 0.6667, 0.494], ["Ga", 0.8333, 0.1667, 0.494], ["N", 0.1667, 0.6667, 0.4802], ["N", 0.3333, 1.0, 0.4802], ["N", 0.1667, 0.1667, 0.4802], ["N", 0.3333, 0.5, 0.4802], ["N", 0.5, 0.8333, 0.4802], ["N", 0.5, 0.3333, 0.4802], ["N", 0.6667, 0.6667, 0.4802], ["N", 0.8333, 1.0, 0.4802], ["N", 0.6667, 0.1667, 0.4802], ["N", 0.8333, 0.5, 0.4802], ["N", 0.0, 0.8333, 0.4802], ["N", 1.0, 0.3333, 0.4802], ["Ga", 0.1667, 0.6667, 0.4379], ["Ga", 0.3333, 1.0, 0.4379], ["Ga", 0.1667, 0.1667, 0.4379], ["Ga", 0.3333, 0.5, 0.4379], ["Ga", 0.5, 0.8333, 0.4379], ["Ga", 0.5, 0.3333, 0.4379], ["Ga", 0.6667, 0.6667, 0.4379], ["Ga", 0.8333, 1.0, 0.4379], ["Ga", 0.6667, 0.1667, 0.4379], ["Ga", 0.8333, 0.5, 0.4379], ["Ga", 0.0, 0.8333, 0.4379], ["Ga", 1.0, 0.3333, 0.4379], ["N", 0.0, 0.5, 0.424], ["N", 0.1667, 0.8333, 0.424], ["N", 0.0, 0.0, 0.424], ["N", 0.1667, 0.3333, 0.424], ["N", 0.3333, 0.6667, 0.424], ["N", 0.3333, 0.1667, 0.424], ["N", 0.5, 0.5, 0.424], ["N", 0.6667, 0.8333, 0.424], ["N", 0.5, 0.0, 0.424], ["N", 0.6667, 0.3333, 0.424], ["N", 0.8333, 0.6667, 0.424], ["N", 0.8333, 0.1667, 0.424], ["Ga", 0.0, 0.5, 0.3818], ["Ga", 0.1667, 0.8333, 0.3818], ["Ga", 0.0, 0.0, 0.3818], ["Ga", 0.1667, 0.3333, 0.3818], ["Ga", 0.3333, 0.6667, 0.3818], ["Ga", 0.3333, 0.1667, 0.3818], ["Ga", 0.5, 0.5, 0.3818], ["Ga", 0.6667, 0.8333, 0.3818], ["Ga", 0.5, 0.0, 0.3818], ["Ga", 0.6667, 0.3333, 0.3818], ["Ga", 0.8333, 0.6667, 0.3818], ["Ga", 0.8333, 0.1667, 0.3818], ["N", 0.1667, 0.6667, 0.3679], ["N", 0.3333, 1.0, 0.3679], ["N", 0.1667, 0.1667, 0.3679], ["N", 0.3333, 0.5, 0.3679], ["N", 0.5, 0.8333, 0.3679], ["N", 0.5, 0.3333, 0.3679], ["N", 0.6667, 0.6667, 0.3679], ["N", 0.8333, 1.0, 0.3679], ["N", 0.6667, 0.1667, 0.3679], ["N", 0.8333, 0.5, 0.3679], ["N", 0.0, 0.8333, 0.3679], ["N", 1.0, 0.3333, 0.3679], ["H", 0.3333, 1.0, 0.3459], ["H", 0.1667, 0.1667, 0.3459], ["H", 0.3333, 0.5, 0.3459], ["H", 0.5, 0.8333, 0.3459], ["H", 0.6667, 0.6667, 0.3459], ["H", 0.6667, 0.1667, 0.3459], ["H", 0.8333, 0.5, 0.3459], ["H", 0.0, 0.8333, 0.3459], ["H", 1.0, 0.3333, 0.3459], ["Ga", 0.0054, 0.5052, 0.9995], ["Ga", 0.1672, 0.8344, 0.0011], ["Ga", 0.0006, 0.0009, 0.0034], ["Ga", 0.1699, 0.3352, 0.0006], ["Ga", 0.3388, 0.6691, 0.0017], ["Ga", 0.3349, 0.1698, 0.0004], ["Ga", 0.5058, 0.5039, 0.9989], ["Ga", 0.6703, 0.8399, 0.9994], ["Ga", 0.5007, 0.0038, 0.0023], ["Ga", 0.6689, 0.3369, 0.9991], ["Ga", 0.8339, 0.6683, 0.9992], ["Ga", 0.8361, 0.1729, 0.0006], ["N", 0.1719, 0.6691, 0.0141], ["N", 0.3312, 0.0021, 0.0144], ["N", 0.1687, 0.1681, 0.0145], ["N", 0.3384, 0.501, 0.0141], ["N", 0.5045, 0.8385, 0.0143], ["N", 0.503, 0.3372, 0.0136], ["N", 0.6689, 0.6715, 0.0132], ["N", 0.8334, 0.0045, 0.0146], ["N", 0.6674, 0.1718, 0.0146], ["N", 0.8355, 0.5023, 0.0131], ["N", 0.9992, 0.8313, 0.0148], ["N", 0.0064, 0.3399, 0.0139], ["Ga", 0.1671, 0.6665, 0.0562], ["Ga", 0.3327, 0.0003, 0.0564], ["Ga", 0.1675, 0.1673, 0.0564], ["Ga", 0.3344, 0.4998, 0.056], ["Ga", 0.5012, 0.8341, 0.0563], ["Ga", 0.501, 0.3343, 0.0558], ["Ga", 0.667, 0.6672, 0.0556], ["Ga", 0.8324, 0.0004, 0.0564], ["Ga", 0.6671, 0.1681, 0.0563], ["Ga", 0.8335, 0.5002, 0.0555], ["Ga", 0.9995, 0.8321, 0.0565], ["Ga", 0.0011, 0.3345, 0.0559], ["N", 0.0, 0.5, 0.0699], ["N", 0.1667, 0.8333, 0.0699], ["N", 0.0, 0.0, 0.0699], ["N", 0.1667, 0.3333, 0.0699], ["N", 0.3333, 0.6667, 0.0699], ["N", 0.3333, 0.1667, 0.0699], ["N", 0.5, 0.5, 0.0699], ["N", 0.6667, 0.8333, 0.0699], ["N", 0.5, 0.0, 0.0699], ["N", 0.6667, 0.3333, 0.0699], ["N", 0.8333, 0.6667, 0.0699], ["N", 0.8333, 0.1667, 0.0699], ["Ga", 0.0, 0.5, 0.1122], ["Ga", 0.1667, 0.8333, 0.1122], ["Ga", 0.0, 0.0, 0.1122], ["Ga", 0.1667, 0.3333, 0.1122], ["Ga", 0.3333, 0.6667, 0.1122], ["Ga", 0.3333, 0.1667, 0.1122], ["Ga", 0.5, 0.5, 0.1122], ["Ga", 0.6667, 0.8333, 0.1122], ["Ga", 0.5, 0.0, 0.1122], ["Ga", 0.6667, 0.3333, 0.1122], ["Ga", 0.8333, 0.6667, 0.1122], ["Ga", 0.8333, 0.1667, 0.1122], ["N", 0.1667, 0.6667, 0.1261], ["N", 0.3333, 1.0, 0.1261], ["N", 0.1667, 0.1667, 0.1261], ["N", 0.3333, 0.5, 0.1261], ["N", 0.5, 0.8333, 0.1261], ["N", 0.5, 0.3333, 0.1261], ["N", 0.6667, 0.6667, 0.1261], ["N", 0.8333, 1.0, 0.1261], ["N", 0.6667, 0.1667, 0.1261], ["N", 0.8333, 0.5, 0.1261], ["N", 0.0, 0.8333, 0.1261], ["N", 1.0, 0.3333, 0.1261], ["Ga", 0.1667, 0.6667, 0.1683], ["Ga", 0.3333, 1.0, 0.1683], ["Ga", 0.1667, 0.1667, 0.1683], ["Ga", 0.3333, 0.5, 0.1683], ["Ga", 0.5, 0.8333, 0.1683], ["Ga", 0.5, 0.3333, 0.1683], ["Ga", 0.6667, 0.6667, 0.1683], ["Ga", 0.8333, 1.0, 0.1683], ["Ga", 0.6667, 0.1667, 0.1683], ["Ga", 0.8333, 0.5, 0.1683], ["Ga", 0.0, 0.8333, 0.1683], ["Ga", 1.0, 0.3333, 0.1683], ["N", 0.0, 0.5, 0.1822], ["N", 0.1667, 0.8333, 0.1822], ["N", 0.0, 0.0, 0.1822], ["N", 0.1667, 0.3333, 0.1822], ["N", 0.3333, 0.6667, 0.1822], ["N", 0.3333, 0.1667, 0.1822], ["N", 0.5, 0.5, 0.1822], ["N", 0.6667, 0.8333, 0.1822], ["N", 0.5, 0.0, 0.1822], ["N", 0.6667, 0.3333, 0.1822], ["N", 0.8333, 0.6667, 0.1822], ["N", 0.8333, 0.1667, 0.1822], ["Ga", 0.0, 0.5, 0.2245], ["Ga", 0.1667, 0.8333, 0.2245], ["Ga", 0.0, 0.0, 0.2245], ["Ga", 0.1667, 0.3333, 0.2245], ["Ga", 0.3333, 0.6667, 0.2245], ["Ga", 0.3333, 0.1667, 0.2245], ["Ga", 0.5, 0.5, 0.2245], ["Ga", 0.6667, 0.8333, 0.2245], ["Ga", 0.5, 0.0, 0.2245], ["Ga", 0.6667, 0.3333, 0.2245], ["Ga", 0.8333, 0.6667, 0.2245], ["Ga", 0.8333, 0.1667, 0.2245], ["N", 0.1667, 0.6667, 0.2383], ["N", 0.3333, 1.0, 0.2383], ["N", 0.1667, 0.1667, 0.2383], ["N", 0.3333, 0.5, 0.2383], ["N", 0.5, 0.8333, 0.2383], ["N", 0.5, 0.3333, 0.2383], ["N", 0.6667, 0.6667, 0.2383], ["N", 0.8333, 1.0, 0.2383], ["N", 0.6667, 0.1667, 0.2383], ["N", 0.8333, 0.5, 0.2383], ["N", 0.0, 0.8333, 0.2383], ["N", 1.0, 0.3333, 0.2383], ["H", 0.3333, 1.0, 0.2603], ["H", 0.1667, 0.1667, 0.2603], ["H", 0.3333, 0.5, 0.2603], ["H", 0.5, 0.8333, 0.2603], ["H", 0.6667, 0.6667, 0.2603], ["H", 0.6667, 0.1667, 0.2603], ["H", 0.8333, 0.5, 0.2603], ["H", 0.0, 0.8333, 0.2603], ["H", 1.0, 0.3333, 0.2603], ["Ta", 0.2298, 0.0429, 0.815], ["O", 0.6992, 0.5033, 0.6962], ["O", 0.3053, 0.17, 0.6427], ["Ta", 0.1608, 0.7577, 0.7155], ["Ta", 0.9171, 0.2561, 0.869], ["Ta", 0.9918, 0.5988, 0.8342], ["O", 0.6763, 0.8382, 0.9582], ["O", 0.2178, 0.6036, 0.7045], ["O", 0.1718, 0.7297, 0.8487], ["O", 0.9689, 0.7002, 0.8025], ["O", 0.0029, 0.5246, 0.9596], ["O", 0.7952, 0.4444, 0.8194], ["O", 0.4686, 0.5209, 0.7515], ["O", 0.7865, 0.9796, 0.8139], ["O", 0.5029, 0.3308, 0.9166], ["O", 0.9862, 0.8142, 0.9168], ["O", 0.9862, 0.4342, 0.8548], ["Ta", 0.3964, 0.3771, 0.7779], ["O", 0.1353, 0.1754, 0.6926], ["O", 0.3935, 0.2137, 0.8046], ["Ta", 0.6263, 0.9229, 0.8351], ["Ta", 0.6078, 0.3007, 0.8175], ["O", 0.0122, 0.0301, 0.7439], ["Ta", 0.8948, 0.0136, 0.7761], ["O", 0.3605, 0.1952, 0.9601], ["O", 0.7971, 0.5594, 0.7538], ["Mg", 0.0592, 0.0605, 0.879], ["Ta", 0.0371, 0.6826, 0.9339], ["O", 0.4118, 0.7203, 0.7534], ["O", 0.9798, 0.612, 0.7046], ["Ta", 0.4866, 0.8437, 0.6708], ["O", 0.3346, 0.8616, 0.6936], ["O", 0.2742, 0.9105, 0.8009], ["Mg", 0.6849, 0.1574, 0.7599], ["O", 0.5083, 0.7205, 0.6977], ["Mg", 0.5722, 0.573, 0.6825], ["O", 0.9285, 0.2809, 0.9077], ["O", 0.824, 0.6668, 0.9585], ["O", 0.6637, 0.3432, 0.9579], ["O", 0.5248, 0.0155, 0.6441], ["O", 0.6346, 0.1679, 0.8013], ["Ta", 0.3721, 0.8455, 0.7746], ["Ta", 0.3106, 0.7423, 0.8762], ["O", 0.3381, 0.6977, 0.6469], ["O", 0.8789, 0.0024, 0.9115], ["O", 0.0652, 0.8841, 0.6988], ["O", 0.2012, 0.3295, 0.9615], ["Mg", 0.8488, 0.5039, 0.6652], ["O", 0.6183, 0.2644, 0.7347], ["O", 0.4884, 0.843, 0.8055], ["O", 0.6015, 0.0357, 0.6938], ["O", 0.3977, 0.0633, 0.9051], ["O", 0.524, 0.5097, 0.9578], ["Ta", 0.324, 0.3293, 0.9346], ["Mg", 0.4486, 0.0686, 0.716], ["O", 0.4573, 0.7841, 0.908], ["Ta", 0.7551, 0.7071, 0.8638], ["O", 0.4864, 0.9989, 0.7542], ["O", 0.5903, 0.4414, 0.7916], ["O", 0.8055, 0.8044, 0.7751], ["Mg", 0.8472, 0.3544, 0.9395], ["Ta", 0.1831, 0.0894, 0.7236], ["O", 0.6801, 0.3204, 0.6446], ["O", 0.8528, 0.676, 0.6474], ["O", 0.6601, 0.5264, 0.8849], ["Ta", 0.3051, 0.2884, 0.6709], ["O", 0.9965, 0.2229, 0.7876], ["Ta", 0.0113, 0.8484, 0.6602], ["O", 0.8824, 0.3639, 0.753], ["Mg", 0.1891, 0.4381, 0.8347], ["Mg", 0.7895, 0.0965, 0.9288], ["O", 0.4851, 0.0207, 0.9633], ["Ta", 0.701, 0.1797, 0.6653], ["Ta", 0.3557, 0.5777, 0.7254], ["O", 0.9852, 0.9831, 0.6436], ["O", 0.1912, 0.4358, 0.7477], ["O", 0.28, 0.225, 0.7536], ["O", 0.3639, 0.1852, 0.6992], ["O", 0.836, 0.2006, 0.9629], ["O", 0.9789, 0.9768, 0.9647], ["O", 0.3021, 0.588, 0.8619], ["O", 0.8464, 0.5172, 0.9184], ["O", 0.3746, 0.451, 0.6987], ["O", 0.7723, 0.0439, 0.7568], ["Ta", 0.6752, 0.5132, 0.9255], ["O", 0.901, 0.6444, 0.8606], ["O", 0.3834, 0.5063, 0.9158], ["Ta", 0.8642, 0.8623, 0.936], ["O", 0.2441, 0.9602, 0.7343], ["O", 0.6617, 0.1678, 0.9165], ["O", 0.185, 0.7233, 0.754], ["O", 0.6251, 0.8337, 0.6475], ["O", 0.1708, 0.6946, 0.9074], ["O", 0.1928, 0.3592, 0.6483], ["Ta", 0.7713, 0.4317, 0.7235], ["Ta", 0.0428, 0.3931, 0.7723], ["O", 0.0711, 0.0261, 0.8005], ["O", 0.4608, 0.9134, 0.8595], ["O", 0.8285, 0.1572, 0.6447], ["O", 0.8108, 0.3284, 0.6918], ["O", 0.2241, 0.2066, 0.9049], ["O", 0.4809, 0.459, 0.6487], ["O", 0.6247, 0.7863, 0.8577], ["O", 0.6855, 0.7034, 0.9163], ["O", 0.5412, 0.2376, 0.8551], ["O", 0.2203, 0.0654, 0.8545], ["Mg", 0.374, 0.1979, 0.8808], ["O", 0.2991, 0.412, 0.8051], ["Ta", 0.787, 0.6404, 0.7889], ["Ta", 0.4975, 0.6842, 0.9342], ["Ta", 0.5044, 0.156, 0.9375], ["O", 0.0931, 0.5109, 0.8049], ["O", 0.3794, 0.6717, 0.9633], ["O", 0.7309, 0.1076, 0.8588], ["O", 0.0074, 0.508, 0.6457], ["Mg", 0.1691, 0.5193, 0.6644], ["O", 0.7093, 0.6498, 0.8257], ["Mg", 0.5607, 0.0954, 0.8791], ["O", 0.1454, 0.8091, 0.9619], ["O", 0.1583, 0.845, 0.6434], ["O", 0.9053, 0.8812, 0.8651], ["O", 0.0603, 0.2288, 0.8577]]}, "structure_after_r2scan": {"lattice_angstrom": [[9.567, 5.524, 0.0], [-9.567, 5.524, 0.0], [0.0, 0.0, 46.282]], "sites_fractional": [["Ga", 1.0, 0.4988, 0.6064], ["Ga", 0.1674, 0.8319, 0.6033], ["Ga", 0.9981, 0.9977, 0.6054], ["Ga", 0.1679, 0.3345, 0.608], ["Ga", 0.3358, 0.6708, 0.6064], ["Ga", 0.3301, 0.165, 0.6043], ["Ga", 0.4962, 0.4933, 0.6095], ["Ga", 0.6635, 0.834, 0.608], ["Ga", 0.5025, 0.0026, 0.6046], ["Ga", 0.6653, 0.3307, 0.605], ["Ga", 0.8309, 0.6642, 0.6054], ["Ga", 0.8366, 0.1665, 0.6044], ["N", 0.1679, 0.6652, 0.5918], ["N", 0.3345, 0.0002, 0.5917], ["N", 0.1619, 0.1663, 0.592], ["N", 0.3355, 0.5022, 0.5936], ["N", 0.5004, 0.8347, 0.5919], ["N", 0.4997, 0.3322, 0.5922], ["N", 0.6624, 0.6648, 0.5946], ["N", 0.8304, 0.9961, 0.5926], ["N", 0.6697, 0.1673, 0.5911], ["N", 0.8321, 0.4988, 0.5922], ["N", 0.9981, 0.8306, 0.5912], ["N", 0.0026, 0.333, 0.5923], ["Ga", 0.167, 0.6659, 0.55], ["Ga", 0.3339, 0.0004, 0.5496], ["Ga", 0.1654, 0.1672, 0.5501], ["Ga", 0.3339, 0.5002, 0.5511], ["Ga", 0.5, 0.8331, 0.5501], ["Ga", 0.5004, 0.3342, 0.5502], ["Ga", 0.6652, 0.6661, 0.5513], ["Ga", 0.8325, 0.9989, 0.5503], ["Ga", 0.6672, 0.167, 0.5495], ["Ga", 0.8336, 0.5, 0.5501], ["Ga", 0.9993, 0.8329, 0.5496], ["Ga", 0.0012, 0.3336, 0.5503], ["N", 0.0, 0.5, 0.5363], ["N", 0.1667, 0.8333, 0.5363], ["N", 0.0, 0.0, 0.5363], ["N", 0.1667, 0.3333, 0.5363], ["N", 0.3333, 0.6667, 0.5363], ["N", 0.3333, 0.1667, 0.5363], ["N", 0.5, 0.5, 0.5363], ["N", 0.6667, 0.8333, 0.5363], ["N", 0.5, 0.0, 0.5363], ["N", 0.6667, 0.3333, 0.5363], ["N", 0.8333, 0.6667, 0.5363], ["N", 0.8333, 0.1667, 0.5363], ["Ga", 0.0, 0.5, 0.494], ["Ga", 0.1667, 0.8333, 0.494], ["Ga", 0.0, 0.0, 0.494], ["Ga", 0.1667, 0.3333, 0.494], ["Ga", 0.3333, 0.6667, 0.494], ["Ga", 0.3333, 0.1667, 0.494], ["Ga", 0.5, 0.5, 0.494], ["Ga", 0.6667, 0.8333, 0.494], ["Ga", 0.5, 0.0, 0.494], ["Ga", 0.6667, 0.3333, 0.494], ["Ga", 0.8333, 0.6667, 0.494], ["Ga", 0.8333, 0.1667, 0.494], ["N", 0.1667, 0.6667, 0.4802], ["N", 0.3333, 1.0, 0.4802], ["N", 0.1667, 0.1667, 0.4802], ["N", 0.3333, 0.5, 0.4802], ["N", 0.5, 0.8333, 0.4802], ["N", 0.5, 0.3333, 0.4802], ["N", 0.6667, 0.6667, 0.4802], ["N", 0.8333, 1.0, 0.4802], ["N", 0.6667, 0.1667, 0.4802], ["N", 0.8333, 0.5, 0.4802], ["N", 0.0, 0.8333, 0.4802], ["N", 1.0, 0.3333, 0.4802], ["Ga", 0.1667, 0.6667, 0.4379], ["Ga", 0.3333, 1.0, 0.4379], ["Ga", 0.1667, 0.1667, 0.4379], ["Ga", 0.3333, 0.5, 0.4379], ["Ga", 0.5, 0.8333, 0.4379], ["Ga", 0.5, 0.3333, 0.4379], ["Ga", 0.6667, 0.6667, 0.4379], ["Ga", 0.8333, 1.0, 0.4379], ["Ga", 0.6667, 0.1667, 0.4379], ["Ga", 0.8333, 0.5, 0.4379], ["Ga", 0.0, 0.8333, 0.4379], ["Ga", 1.0, 0.3333, 0.4379], ["N", 0.0, 0.5, 0.424], ["N", 0.1667, 0.8333, 0.424], ["N", 0.0, 0.0, 0.424], ["N", 0.1667, 0.3333, 0.424], ["N", 0.3333, 0.6667, 0.424], ["N", 0.3333, 0.1667, 0.424], ["N", 0.5, 0.5, 0.424], ["N", 0.6667, 0.8333, 0.424], ["N", 0.5, 0.0, 0.424], ["N", 0.6667, 0.3333, 0.424], ["N", 0.8333, 0.6667, 0.424], ["N", 0.8333, 0.1667, 0.424], ["Ga", 0.0, 0.5, 0.3818], ["Ga", 0.1667, 0.8333, 0.3818], ["Ga", 0.0, 0.0, 0.3818], ["Ga", 0.1667, 0.3333, 0.3818], ["Ga", 0.3333, 0.6667, 0.3818], ["Ga", 0.3333, 0.1667, 0.3818], ["Ga", 0.5, 0.5, 0.3818], ["Ga", 0.6667, 0.8333, 0.3818], ["Ga", 0.5, 0.0, 0.3818], ["Ga", 0.6667, 0.3333, 0.3818], ["Ga", 0.8333, 0.6667, 0.3818], ["Ga", 0.8333, 0.1667, 0.3818], ["N", 0.1667, 0.6667, 0.3679], ["N", 0.3333, 1.0, 0.3679], ["N", 0.1667, 0.1667, 0.3679], ["N", 0.3333, 0.5, 0.3679], ["N", 0.5, 0.8333, 0.3679], ["N", 0.5, 0.3333, 0.3679], ["N", 0.6667, 0.6667, 0.3679], ["N", 0.8333, 1.0, 0.3679], ["N", 0.6667, 0.1667, 0.3679], ["N", 0.8333, 0.5, 0.3679], ["N", 0.0, 0.8333, 0.3679], ["N", 1.0, 0.3333, 0.3679], ["H", 0.3333, 1.0, 0.3459], ["H", 0.1667, 0.1667, 0.3459], ["H", 0.3333, 0.5, 0.3459], ["H", 0.5, 0.8333, 0.3459], ["H", 0.6667, 0.6667, 0.3459], ["H", 0.6667, 0.1667, 0.3459], ["H", 0.8333, 0.5, 0.3459], ["H", 0.0, 0.8333, 0.3459], ["H", 1.0, 0.3333, 0.3459], ["Ga", 0.0034, 0.5029, 0.9995], ["Ga", 0.1654, 0.8322, 0.0008], ["Ga", 0.9987, 0.9986, 0.0029], ["Ga", 0.1684, 0.333, 0.0005], ["Ga", 0.3372, 0.6666, 0.0018], ["Ga", 0.3332, 0.1674, 0.0004], ["Ga", 0.5039, 0.5014, 0.999], ["Ga", 0.6684, 0.8375, 0.9992], ["Ga", 0.4992, 0.0015, 0.0022], ["Ga", 0.6667, 0.3342, 0.9989], ["Ga", 0.8324, 0.6661, 0.9991], ["Ga", 0.834, 0.1705, 0.0006], ["N", 0.1703, 0.6671, 0.014], ["N", 0.3298, 0.9999, 0.0142], ["N", 0.1669, 0.1656, 0.0143], ["N", 0.337, 0.4986, 0.0141], ["N", 0.5031, 0.8364, 0.0142], ["N", 0.5014, 0.3349, 0.0135], ["N", 0.6675, 0.6695, 0.0131], ["N", 0.8319, 0.0022, 0.0144], ["N", 0.6656, 0.1699, 0.0145], ["N", 0.8335, 0.5001, 0.013], ["N", 0.9979, 0.8295, 0.0146], ["N", 0.0047, 0.3377, 0.0137], ["Ga", 0.1668, 0.6664, 0.0561], ["Ga", 0.3324, 0.0001, 0.0563], ["Ga", 0.1672, 0.1669, 0.0563], ["Ga", 0.3342, 0.4994, 0.0561], ["Ga", 0.5011, 0.834, 0.0563], ["Ga", 0.5008, 0.334, 0.0557], ["Ga", 0.6668, 0.6671, 0.0555], ["Ga", 0.8323, 0.0001, 0.0562], ["Ga", 0.6668, 0.1679, 0.0562], ["Ga", 0.8331, 0.4999, 0.0555], ["Ga", 0.9993, 0.832, 0.0563], ["Ga", 0.0009, 0.3343, 0.0559], ["N", 0.0, 0.5, 0.0699], ["N", 0.1667, 0.8333, 0.0699], ["N", 0.0, 0.0, 0.0699], ["N", 0.1667, 0.3333, 0.0699], ["N", 0.3333, 0.6667, 0.0699], ["N", 0.3333, 0.1667, 0.0699], ["N", 0.5, 0.5, 0.0699], ["N", 0.6667, 0.8333, 0.0699], ["N", 0.5, 0.0, 0.0699], ["N", 0.6667, 0.3333, 0.0699], ["N", 0.8333, 0.6667, 0.0699], ["N", 0.8333, 0.1667, 0.0699], ["Ga", 0.0, 0.5, 0.1122], ["Ga", 0.1667, 0.8333, 0.1122], ["Ga", 0.0, 0.0, 0.1122], ["Ga", 0.1667, 0.3333, 0.1122], ["Ga", 0.3333, 0.6667, 0.1122], ["Ga", 0.3333, 0.1667, 0.1122], ["Ga", 0.5, 0.5, 0.1122], ["Ga", 0.6667, 0.8333, 0.1122], ["Ga", 0.5, 0.0, 0.1122], ["Ga", 0.6667, 0.3333, 0.1122], ["Ga", 0.8333, 0.6667, 0.1122], ["Ga", 0.8333, 0.1667, 0.1122], ["N", 0.1667, 0.6667, 0.1261], ["N", 0.3333, 1.0, 0.1261], ["N", 0.1667, 0.1667, 0.1261], ["N", 0.3333, 0.5, 0.1261], ["N", 0.5, 0.8333, 0.1261], ["N", 0.5, 0.3333, 0.1261], ["N", 0.6667, 0.6667, 0.1261], ["N", 0.8333, 1.0, 0.1261], ["N", 0.6667, 0.1667, 0.1261], ["N", 0.8333, 0.5, 0.1261], ["N", 0.0, 0.8333, 0.1261], ["N", 1.0, 0.3333, 0.1261], ["Ga", 0.1667, 0.6667, 0.1683], ["Ga", 0.3333, 1.0, 0.1683], ["Ga", 0.1667, 0.1667, 0.1683], ["Ga", 0.3333, 0.5, 0.1683], ["Ga", 0.5, 0.8333, 0.1683], ["Ga", 0.5, 0.3333, 0.1683], ["Ga", 0.6667, 0.6667, 0.1683], ["Ga", 0.8333, 1.0, 0.1683], ["Ga", 0.6667, 0.1667, 0.1683], ["Ga", 0.8333, 0.5, 0.1683], ["Ga", 0.0, 0.8333, 0.1683], ["Ga", 1.0, 0.3333, 0.1683], ["N", 0.0, 0.5, 0.1822], ["N", 0.1667, 0.8333, 0.1822], ["N", 0.0, 0.0, 0.1822], ["N", 0.1667, 0.3333, 0.1822], ["N", 0.3333, 0.6667, 0.1822], ["N", 0.3333, 0.1667, 0.1822], ["N", 0.5, 0.5, 0.1822], ["N", 0.6667, 0.8333, 0.1822], ["N", 0.5, 0.0, 0.1822], ["N", 0.6667, 0.3333, 0.1822], ["N", 0.8333, 0.6667, 0.1822], ["N", 0.8333, 0.1667, 0.1822], ["Ga", 0.0, 0.5, 0.2245], ["Ga", 0.1667, 0.8333, 0.2245], ["Ga", 0.0, 0.0, 0.2245], ["Ga", 0.1667, 0.3333, 0.2245], ["Ga", 0.3333, 0.6667, 0.2245], ["Ga", 0.3333, 0.1667, 0.2245], ["Ga", 0.5, 0.5, 0.2245], ["Ga", 0.6667, 0.8333, 0.2245], ["Ga", 0.5, 0.0, 0.2245], ["Ga", 0.6667, 0.3333, 0.2245], ["Ga", 0.8333, 0.6667, 0.2245], ["Ga", 0.8333, 0.1667, 0.2245], ["N", 0.1667, 0.6667, 0.2383], ["N", 0.3333, 1.0, 0.2383], ["N", 0.1667, 0.1667, 0.2383], ["N", 0.3333, 0.5, 0.2383], ["N", 0.5, 0.8333, 0.2383], ["N", 0.5, 0.3333, 0.2383], ["N", 0.6667, 0.6667, 0.2383], ["N", 0.8333, 1.0, 0.2383], ["N", 0.6667, 0.1667, 0.2383], ["N", 0.8333, 0.5, 0.2383], ["N", 0.0, 0.8333, 0.2383], ["N", 1.0, 0.3333, 0.2383], ["H", 0.3333, 1.0, 0.2603], ["H", 0.1667, 0.1667, 0.2603], ["H", 0.3333, 0.5, 0.2603], ["H", 0.5, 0.8333, 0.2603], ["H", 0.6667, 0.6667, 0.2603], ["H", 0.6667, 0.1667, 0.2603], ["H", 0.8333, 0.5, 0.2603], ["H", 0.0, 0.8333, 0.2603], ["H", 1.0, 0.3333, 0.2603], ["Ta", 0.2194, 0.0328, 0.8151], ["O", 0.6891, 0.4927, 0.6979], ["O", 0.3025, 0.1682, 0.6425], ["Ta", 0.168, 0.776, 0.714], ["Ta", 0.9032, 0.2375, 0.8695], ["Ta", 0.9814, 0.5839, 0.8342], ["O", 0.6724, 0.8327, 0.958], ["O", 0.2113, 0.6049, 0.7041], ["O", 0.1619, 0.7107, 0.8483], ["O", 0.9653, 0.6901, 0.8027], ["O", 0.9971, 0.5187, 0.9597], ["O", 0.7831, 0.4396, 0.817], ["O", 0.4565, 0.5127, 0.7512], ["O", 0.7723, 0.9604, 0.8133], ["O", 0.4958, 0.3211, 0.9165], ["O", 0.9806, 0.8081, 0.916], ["O", 0.9582, 0.4107, 0.8542], ["Ta", 0.3877, 0.3704, 0.778], ["O", 0.1332, 0.1835, 0.6931], ["O", 0.3837, 0.2057, 0.805], ["Ta", 0.6134, 0.9042, 0.8351], ["Ta", 0.596, 0.288, 0.8167], ["O", 0.0051, 0.0204, 0.7438], ["Ta", 0.8813, 0.9909, 0.7758], ["O", 0.3557, 0.1879, 0.96], ["O", 0.8062, 0.5466, 0.7534], ["Mg", 0.0499, 0.0479, 0.8788], ["Ta", 0.03, 0.6768, 0.9341], ["O", 0.4, 0.7097, 0.7537], ["O", 0.997, 0.6589, 0.6927], ["Ta", 0.4911, 0.8411, 0.6711], ["O", 0.3386, 0.8685, 0.6931], ["O", 0.2669, 0.9031, 0.8013], ["Mg", 0.6758, 0.1363, 0.76], ["O", 0.5039, 0.7186, 0.6984], ["Mg", 0.5684, 0.5694, 0.6834], ["O", 0.922, 0.2699, 0.9078], ["O", 0.8226, 0.6623, 0.9583], ["O", 0.6588, 0.3364, 0.9575], ["O", 0.5293, 0.018, 0.6443], ["O", 0.6274, 0.1581, 0.8008], ["Ta", 0.3602, 0.8354, 0.7745], ["Ta", 0.2993, 0.7243, 0.8766], ["O", 0.3405, 0.6987, 0.647], ["O", 0.871, 0.9936, 0.9108], ["O", 0.0804, 0.9066, 0.6985], ["O", 0.1967, 0.3238, 0.9615], ["Mg", 0.8483, 0.4989, 0.6657], ["O", 0.5933, 0.2444, 0.7361], ["O", 0.4756, 0.83, 0.8055], ["O", 0.6054, 0.0341, 0.6941], ["O", 0.3906, 0.0539, 0.9051], ["O", 0.5216, 0.5039, 0.9578], ["Ta", 0.3169, 0.3196, 0.9345], ["Mg", 0.4416, 0.0652, 0.7159], ["O", 0.448, 0.7698, 0.9079], ["Ta", 0.7463, 0.6943, 0.8631], ["O", 0.4789, 0.9853, 0.7539], ["O", 0.5825, 0.4279, 0.7895], ["O", 0.8, 0.7846, 0.7743], ["Mg", 0.8447, 0.3477, 0.9391], ["Ta", 0.1747, 0.0895, 0.7229], ["O", 0.68, 0.3168, 0.6449], ["O", 0.8403, 0.6592, 0.6463], ["O", 0.6516, 0.5161, 0.8851], ["Ta", 0.3035, 0.2878, 0.6706], ["O", 0.983, 0.2036, 0.7864], ["Ta", 0.0053, 0.822, 0.6623], ["O", 0.8628, 0.3372, 0.7526], ["Mg", 0.174, 0.4184, 0.8349], ["Mg", 0.7804, 0.0857, 0.9293], ["O", 0.4834, 0.0142, 0.9631], ["Ta", 0.701, 0.1762, 0.6652], ["Ta", 0.3413, 0.5694, 0.7256], ["O", 0.9763, 0.9547, 0.6445], ["O", 0.1747, 0.4266, 0.7463], ["O", 0.2717, 0.2205, 0.7539], ["O", 0.3612, 0.1886, 0.6987], ["O", 0.8298, 0.1933, 0.9628], ["O", 0.9737, 0.971, 0.9642], ["O", 0.2856, 0.5667, 0.8629], ["O", 0.8407, 0.5101, 0.9183], ["O", 0.3689, 0.4522, 0.698], ["O", 0.759, 0.0194, 0.7559], ["Ta", 0.669, 0.5037, 0.9257], ["O", 0.8913, 0.632, 0.8605], ["O", 0.3787, 0.4967, 0.9158], ["Ta", 0.8586, 0.8553, 0.9357], ["O", 0.249, 0.9672, 0.7344], ["O", 0.655, 0.1599, 0.9158], ["O", 0.1758, 0.7236, 0.7524], ["O", 0.6274, 0.8343, 0.6475], ["O", 0.1607, 0.6838, 0.9073], ["O", 0.1913, 0.3591, 0.6477], ["Ta", 0.7461, 0.4052, 0.7246], ["Ta", 0.0263, 0.3732, 0.7719], ["O", 0.0595, 0.0119, 0.8005], ["O", 0.448, 0.8954, 0.8595], ["O", 0.8305, 0.1571, 0.6449], ["O", 0.8088, 0.3294, 0.6931], ["O", 0.2163, 0.1966, 0.905], ["O", 0.4801, 0.4581, 0.6488], ["O", 0.6095, 0.7652, 0.8574], ["O", 0.68, 0.6944, 0.9166], ["O", 0.5329, 0.2247, 0.8545], ["O", 0.2111, 0.0543, 0.8547], ["Mg", 0.3662, 0.1873, 0.8806], ["O", 0.287, 0.4032, 0.8047], ["Ta", 0.7818, 0.6203, 0.7888], ["Ta", 0.4927, 0.6745, 0.9344], ["Ta", 0.4991, 0.1477, 0.9373], ["O", 0.0739, 0.4894, 0.8046], ["O", 0.3755, 0.6641, 0.9634], ["O", 0.7179, 0.0863, 0.8591], ["O", 0.003, 0.4975, 0.6451], ["Mg", 0.1682, 0.5197, 0.6642], ["O", 0.7009, 0.6364, 0.8249], ["Mg", 0.5492, 0.0794, 0.8787], ["O", 0.1407, 0.8048, 0.9617], ["O", 0.1538, 0.8345, 0.643], ["O", 0.8937, 0.8698, 0.8644], ["O", 0.0505, 0.2178, 0.8573]]}, "definitions": "The barrier for holes is the channel's valence edge less the insulator's, and that for electrons is the insulator's conduction edge less the channel's. By our own rule, the glass's valence edge passes over one filled level for every 20 anions, which in oxides usually puts it 0.2 to 0.7 eV under the highest, and with nitrogen can put it further. Its conduction edge passes over up to as many empty levels that are spread over fewer than ten atoms.", "run_times": ["r²SCAN and HSE06 on the channel's crystal (4 atoms): 11 s on 16 vCPUs (Intel Xeon).", "melt, quench and vibrations of the glass with PET-MAD, 6 runs (104 atoms): 2,149 to 2,491 s each on 4 vCPUs (AMD EPYC).", "r²SCAN relaxation of the glass in the DFT code, 6 runs (104 atoms): 191 to 600 s each on 16 vCPUs (AMD EPYC, Intel Xeon).", "levels of the glass in the DFT code, once with HSE06 and twice with dielectric-dependent PBE0, 6 runs (104 atoms): 211 to 455 s each on 16 vCPUs (AMD EPYC, Intel Xeon).", "melt and quench of the insulator on the channel with PET-MAD, 10 runs (290 atoms): 574 to 5,122 s each on 16 vCPUs (AMD EPYC, Intel Xeon).", "r²SCAN relaxation of the stack in the DFT code, 10 runs (380 atoms): 436 to 2,173 s each on 16 vCPUs (AMD EPYC, Intel Xeon)."]}